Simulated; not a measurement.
{"material": "V₃Pd on Ga₂AsP(001)", "family": "metallic compounds on III–V and II–VI semiconductors", "design": {"semiconductor": "Ga2AsP", "face": "(001)", "contact": "V3Pd"}, "name": "V₃Pd on Ga₂AsP(001)", "semiconductor": "Ga2AsP", "semiconductor_face": "(001)", "contact": "V3Pd", "contact_structure": "relaxed from COD 1523039", "contact_space_group": "Pm-3n", "spin": "none, so any magnetic order is left out", "terminating_element": null, "segregated_element": null, "method": "Periodic cells of alternating semiconductor and contact, each with two interfaces and its own orientation of the contact, which takes the strain. The learned potential PET-MAD chose each cell's endings and arrangement. Our DFT code then relaxed all but the semiconductor's middle in r²SCAN (PAW, 480 eV). A barrier joins r²SCAN's Fermi level to the bulk's HSE06 band edges through the electrostatic potential in that middle, with spin–orbit coupling in the valence edge. It and the interface energy are means of the cell's two interfaces. The interface energy is against the bulk semiconductor and the strained contact, whose strain energy is the learned potential's, at the chemical potentials given, which are in the middle of any range that is left free, and against the pure element for any added atoms. That with no reservoir has each cell at the potentials that favour it least, of those that the two crystals allow with the difference between the two mixed elements held as given. A relaxation has settled once its forces are under 0.12 eV/Å and the next step promises under 0.03 eV, or once they are under 0.35 eV/Å and two steps have gained under 0.03 eV.", "check_against_measurements": {"summary": "This method failed its comparison with measurements on such contacts. Against 47 published barriers of cleanly laid contacts on III–V crystals, nearly all pure metals and two on an antimony-covered face, it was 0.30 eV off (root mean square), and 0.19 eV too low on average. The difference between two contacts on one crystal was 0.22 eV off, which is worse than the 0.17 eV of predicting none, though the difference between two semiconductors under one metal did beat that. These compounds, the ordered alloys and interface energies are unchecked. So these values are this method's, and aren't known to be a real contact's.", "properties": {}}, "notes": ["with one cell, the barrier is that of the arrangement found, and another search could give a different one", "arsenic's chemical potential is against its layers as r²SCAN relaxed them, which lie much further apart than in grey arsenic", "every interface is clean and at 0 K; the search lets the outer 3 to 4 Å of each crystal mix, which for a reactive metal can take up most or all of the contact, as that may be only 11 Å thick", "the search is short and can miss the lowest arrangement, and the barriers have no image lowering or band bending", "the k-mesh is shifted to leave out the zone's centre, so states at a band's very edge aren't sampled; a negative barrier means that the Fermi level lies in the band, and its size is rough", "VASP supplied the band edges' small steps from the k-mesh to the true extrema, and the spin–orbit shift", "the two mixed elements' chemical potentials differ as the energies of formation of GaAs and GaP do, or as nearly as the contact allows", "Ga₂AsP is an ordered crystal, which stands for the alloy with equal parts"], "caution": "Some of these results are doubtful; see the notes after them.", "electron_barrier_eV": 1.2, "hole_barrier_eV": 0.6, "hse06_band_gap_eV": 1.81, "interface_energy_J_per_m2": 0.14, "interface_energy_with_no_reservoir_J_per_m2": 0.41, "values_are": "means over the cells", "cells_without_a_result": 0, "barrier_standard_error_eV": 0.15, "barrier_standard_error_is": "from the difference between a cell's two interfaces", "chemical_potentials_against_the_elements_eV": {"Ga": -0.44, "As": -0.44, "P": -0.59, "V": -0.09, "Pd": -0.28}, "cells": [{"contact_face": "(110)", "contact_strains_percent": [0.7, -5.1], "area_angstrom2": 92.7, "formula": "As30Ga54P30Pd22V72", "electron_barrier_eV": 1.2, "hole_barrier_eV": 0.6, "interface_energy_J_per_m2": 0.14, "rough_electron_barriers_at_the_semiconductors_upper_and_lower_faces_from_the_field_in_its_middle_eV": [1.36, 1.05], "k_mesh": [4, 2, 1], "largest_force_eV_per_angstrom": 0.106, "relaxation_settled": true, "thickest_mixed_layer_angstrom": 1.3, "contact_atoms": 94, "contact_atoms_over_3.6_angstrom_from_the_semiconductors": 54, "structure_from_the_learned_potential": {"lattice_angstrom": [[0.0, 7.861, 0.0], [-11.791, 0.0, 0.0], [-4.868, 0.67, 39.695]], "species": ["Pd", "Pd", "Pd", "Pd", "Pd", "Pd", "V", "V", "V", "V", "V", "V", "V", "V", "V", "V", "V", "V", "V", "V", "V", "V", "V", "V", "P", "P", "P", "P", "P", "P", "Pd", "Pd", "Ga", "Ga", "Ga", "Ga", "Ga", "Ga", "As", "As", "As", "As", "As", "As", "Ga", "Ga", "Ga", "Ga", "Ga", "Ga", "P", "P", "P", "P", "P", "P", "Ga", "Ga", "Ga", "Ga", "Ga", "Ga", "As", "As", "As", "As", "As", "As", "Ga", "Ga", "Ga", "Ga", "Ga", "Ga", "P", "P", "P", "P", "P", "P", "Ga", "Ga", "Ga", "Ga", "Ga", "Ga", "As", "As", "As", "As", "As", "As", "Ga", "Ga", "Ga", "Ga", "Ga", "Ga", "P", "P", "P", "P", "P", "P", "Ga", "Ga", "Ga", "Ga", "Ga", "Ga", "As", "As", "As", "As", "As", "As", "Ga", "Ga", "Ga", "Ga", "Ga", "Ga", "P", "P", "P", "P", "P", "P", "Ga", "Ga", "Ga", "Ga", "Ga", "Ga", "Pd", "Pd", "As", "As", "As", "As", "As", "As", "V", "V", "V", "V", "V", "V", "V", "V", "V", "V", "V", "V", "V", "V", "V", "V", "V", "V", "Pd", "Pd", "Pd", "Pd", "Pd", "Pd", "V", "V", "V", "V", "V", "V", "V", "V", "V", "V", "V", "V", "V", "V", "V", "V", "V", "V", "Pd", "Pd", "Pd", "Pd", "Pd", "Pd", "V", "V", "V", "V", "V", "V", "V", "V", "V", "V", "V", "V", "V", "V", "V", "V", "V", "V"], "cartesian_positions_angstrom": [[-10.862, 7.18, -16.331], [-10.829, 3.263, -16.339], [-3.021, 4.584, -16.31], [-3.003, 0.611, -16.308], [-6.921, 5.83, -16.241], [-6.966, 2.007, -16.2], [-1.535, 2.667, -15.554], [-0.542, 5.182, -15.513], [-4.456, 2.566, -15.487], [-9.376, 5.267, -15.432], [-5.481, 0.019, -15.439], [-8.395, -0.075, -15.411], [-10.888, 1.308, -14.715], [-4.958, 5.197, -14.676], [-1.055, -0.037, -14.663], [-2.994, 6.499, -14.56], [-8.93, 2.631, -14.5], [-6.945, 3.943, -14.209], [-11.38, 3.884, -13.699], [-10.471, 6.584, -13.647], [-6.499, 1.252, -13.601], [-3.439, 1.209, -13.61], [-7.381, 6.54, -13.539], [-2.478, 3.933, -13.487], [-1.142, 1.963, -13.366], [-1.002, 5.845, -13.282], [-4.864, 3.066, -13.224], [-8.96, 0.6, -13.214], [-4.952, 7.245, -13.223], [-9.11, 4.647, -13.144], [-10.976, 1.344, -12.126], [-5.121, 5.107, -12.088], [-7.386, 4.194, -11.348], [-7.48, 0.198, -11.205], [-0.566, 3.77, -11.209], [-3.242, -0.065, -11.134], [-0.73, 7.545, -11.142], [-3.245, 3.782, -10.951], [-7.814, 2.187, -9.868], [-7.868, 6.056, -9.796], [-3.996, 5.866, -9.758], [-3.923, 1.848, -9.7], [-0.042, 5.708, -9.741], [-0.032, 1.842, -9.734], [-9.812, 2.035, -8.365], [-9.855, 5.94, -8.333], [-5.919, 2.029, -8.313], [-5.945, 5.97, -8.284], [-1.966, 5.776, -8.278], [-1.997, 1.831, -8.249], [-9.819, 7.911, -6.997], [-9.81, 3.968, -6.977], [-5.904, 7.924, -6.954], [-5.898, 3.981, -6.965], [-1.97, 7.75, -6.932], [-1.969, 3.831, -6.943], [-7.861, 7.862, -5.61], [-7.861, 3.931, -5.61], [-3.93, 7.862, -5.61], [-3.93, 3.931, -5.61], [0.0, 0.0, -5.61], [0.0, 3.931, -5.61], [-7.861, 1.965, -4.171], [-7.861, 5.896, -4.171], [-3.93, 1.965, -4.171], [-3.93, 5.896, -4.171], [-11.791, 1.965, -4.171], [-11.791, 5.896, -4.171], [-9.826, 1.965, -2.731], [-9.826, 5.896, -2.731], [-5.896, 1.965, -2.731], [-5.896, 5.896, -2.731], [-1.965, 1.965, -2.731], [-1.965, 5.896, -2.731], [-9.826, 7.862, -1.39], [-9.826, 3.931, -1.39], [-5.896, 7.862, -1.39], [-5.896, 3.931, -1.39], [-1.965, 7.862, -1.39], [-1.965, 3.931, -1.39], [-7.861, 7.862, -0.048], [-7.861, 3.931, -0.048], [-3.93, 7.862, -0.048], [-3.93, 3.931, -0.048], [0.0, 0.0, -0.048], [0.0, 3.931, -0.048], [-7.861, 1.965, 1.39], [-7.861, 5.896, 1.39], [-3.93, 1.965, 1.39], [-3.93, 5.896, 1.39], [-11.791, 1.965, 1.39], [-11.791, 5.896, 1.39], [-9.826, 1.965, 2.83], [-9.826, 5.896, 2.83], [-5.896, 1.965, 2.83], [-5.896, 5.896, 2.83], [-1.965, 1.965, 2.83], [-1.965, 5.896, 2.83], [-9.826, 7.862, 4.172], [-9.826, 3.931, 4.172], [-5.896, 7.862, 4.172], [-5.896, 3.931, 4.172], [-1.965, 7.862, 4.172], [-1.965, 3.931, 4.172], [-7.861, 7.862, 5.513], [-7.861, 3.931, 5.513], [-3.93, 7.862, 5.513], [-3.93, 3.931, 5.513], [0.0, 0.0, 5.513], [0.0, 3.931, 5.513], [-7.876, 1.969, 6.947], [-7.83, 5.898, 6.924], [-3.933, 1.965, 7.027], [-3.932, 5.895, 6.932], [-11.776, 1.96, 6.948], [-11.82, 5.893, 6.925], [-9.824, 5.897, 8.288], [-1.998, 5.863, 8.384], [-5.863, 5.932, 8.388], [-9.825, 1.962, 8.402], [-5.975, 1.952, 8.451], [-1.888, 1.981, 8.45], [-9.877, 3.971, 9.689], [-9.777, 7.82, 9.696], [-1.898, 7.798, 9.742], [-5.972, 3.994, 9.741], [-5.984, 7.844, 9.792], [-1.883, 3.952, 9.79], [-4.0, 0.693, 10.897], [-3.872, 3.242, 10.892], [-11.584, 7.132, 11.024], [-8.087, 4.668, 11.033], [-11.728, 4.418, 11.155], [-7.924, 7.392, 11.174], [-5.781, 4.438, 12.107], [-2.107, 7.34, 12.106], [-9.764, 3.911, 13.18], [-9.921, 0.01, 13.184], [-2.112, 5.141, 13.242], [-5.772, 6.634, 13.246], [-1.91, 1.554, 13.297], [-5.974, 2.359, 13.296], [-11.446, 5.883, 13.51], [-8.235, 5.897, 13.515], [-7.512, 0.541, 13.831], [-0.378, 3.374, 13.836], [-4.259, 0.633, 13.861], [-3.624, 3.28, 13.855], [-9.839, 1.962, 14.741], [-0.029, 0.662, 14.755], [-7.861, 3.256, 14.745], [-3.94, 5.885, 14.822], [-1.99, 7.226, 14.809], [-5.892, 4.551, 14.812], [-10.327, 4.646, 15.527], [-9.356, 7.132, 15.526], [-6.408, 7.213, 15.623], [-1.479, 4.559, 15.62], [-2.489, 1.995, 15.686], [-5.397, 1.914, 15.684], [-0.019, 6.542, 16.399], [-7.874, 5.233, 16.398], [-7.904, 1.299, 16.446], [-11.779, 2.617, 16.45], [-3.93, 7.835, 16.511], [-3.953, 3.932, 16.513], [-6.399, 3.251, 17.35], [-2.436, 5.869, 17.374], [-10.317, 0.627, 17.333], [-9.367, 3.29, 17.331], [-5.449, 5.898, 17.365], [-1.485, 0.658, 17.364], [-5.924, 0.65, 18.19], [-1.954, 3.265, 18.203], [-9.842, 5.896, 18.159], [-3.933, 1.952, 18.246], [-0.003, 4.584, 18.204], [-7.889, 7.199, 18.2], [-7.414, 4.602, 19.008], [-3.461, 7.192, 19.064], [-11.319, 1.958, 19.036], [-8.369, 1.959, 19.032], [-4.412, 4.574, 19.067], [-0.477, 7.172, 19.018], [-5.925, 2.623, 19.913], [-1.959, 5.222, 19.95], [-9.852, -0.004, 19.929], [-5.918, 6.553, 19.924], [-1.953, 1.284, 19.94], [-9.849, 3.933, 19.92], [-4.414, 0.649, 20.802], [-0.482, 3.255, 20.84], [-8.354, 5.881, 20.811], [-7.415, 0.66, 20.798], [-3.461, 3.26, 20.8], [-11.322, 5.896, 20.84], [-3.93, 5.895, 21.623], [-0.01, 0.657, 21.699], [-7.886, 3.272, 21.624], [-1.956, 7.191, 21.683], [-9.865, 1.972, 21.685], [-5.903, 4.586, 21.647], [-5.429, 1.958, 22.458], [-1.48, 4.585, 22.548], [-9.367, 7.212, 22.493], [-6.386, 7.194, 22.486], [-2.429, 1.953, 22.506], [-10.337, 4.562, 22.512]]}, "structure_relaxed_in_r2scan": {"lattice_angstrom": [[0.0, 7.861, 0.0], [-11.791, 0.0, 0.0], [-4.892, 0.671, 39.71]], "species": ["Pd", "Pd", "Pd", "Pd", "Pd", "Pd", "V", "V", "V", "V", "V", "V", "V", "V", "V", "V", "V", "V", "V", "V", "V", "V", "V", "V", "P", "P", "P", "P", "P", "P", "Pd", "Pd", "Ga", "Ga", "Ga", "Ga", "Ga", "Ga", "As", "As", "As", "As", "As", "As", "Ga", "Ga", "Ga", "Ga", "Ga", "Ga", "P", "P", "P", "P", "P", "P", "Ga", "Ga", "Ga", "Ga", "Ga", "Ga", "As", "As", "As", "As", "As", "As", "Ga", "Ga", "Ga", "Ga", "Ga", "Ga", "P", "P", "P", "P", "P", "P", "Ga", "Ga", "Ga", "Ga", "Ga", "Ga", "As", "As", "As", "As", "As", "As", "Ga", "Ga", "Ga", "Ga", "Ga", "Ga", "P", "P", "P", "P", "P", "P", "Ga", "Ga", "Ga", "Ga", "Ga", "Ga", "As", "As", "As", "As", "As", "As", "Ga", "Ga", "Ga", "Ga", "Ga", "Ga", "P", "P", "P", "P", "P", "P", "Ga", "Ga", "Ga", "Ga", "Ga", "Ga", "Pd", "Pd", "As", "As", "As", "As", "As", "As", "V", "V", "V", "V", "V", "V", "V", "V", "V", "V", "V", "V", "V", "V", "V", "V", "V", "V", "Pd", "Pd", "Pd", "Pd", "Pd", "Pd", "V", "V", "V", "V", "V", "V", "V", "V", "V", "V", "V", "V", "V", "V", "V", "V", "V", "V", "Pd", "Pd", "Pd", "Pd", "Pd", "Pd", "V", "V", "V", "V", "V", "V", "V", "V", "V", "V", "V", "V", "V", "V", "V", "V", "V", "V"], "cartesian_positions_angstrom": [[-10.845, 7.168, -16.36], [-10.809, 3.274, -16.345], [-2.998, 4.572, -16.321], [-2.972, 0.625, -16.305], [-6.904, 5.846, -16.258], [-6.928, 1.959, -16.217], [-1.474, 2.652, -15.549], [-0.55, 5.211, -15.5], [-4.44, 2.585, -15.466], [-9.337, 5.255, -15.41], [-5.434, -0.022, -15.431], [-8.406, -0.078, -15.414], [-10.848, 1.293, -14.72], [-4.928, 5.196, -14.69], [-1.019, -0.037, -14.623], [-2.953, 6.496, -14.544], [-8.903, 2.614, -14.538], [-6.919, 3.934, -14.313], [-11.339, 3.906, -13.687], [-10.465, 6.545, -13.649], [-6.49, 1.202, -13.613], [-3.407, 1.22, -13.647], [-7.31, 6.523, -13.536], [-2.493, 3.93, -13.495], [-1.111, 1.978, -13.355], [-1.006, 5.836, -13.25], [-4.888, 3.052, -13.205], [-8.972, 0.585, -13.216], [-4.886, 7.227, -13.196], [-9.074, 4.606, -13.118], [-10.986, 1.256, -12.13], [-5.137, 5.08, -12.083], [-7.396, 4.27, -11.321], [-7.511, 0.227, -11.205], [-0.556, 3.792, -11.237], [-3.268, -0.069, -11.13], [-0.796, 7.53, -11.138], [-3.226, 3.761, -10.975], [-7.812, 2.231, -9.878], [-7.886, 6.106, -9.774], [-4.004, 5.86, -9.769], [-3.945, 1.849, -9.708], [-0.043, 5.712, -9.734], [-0.031, 1.853, -9.766], [-9.813, 2.046, -8.38], [-9.858, 5.952, -8.315], [-5.925, 2.042, -8.307], [-5.942, 5.978, -8.284], [-1.977, 5.771, -8.274], [-1.997, 1.823, -8.263], [-9.825, 7.926, -6.992], [-9.817, 3.972, -6.973], [-5.906, 7.93, -6.951], [-5.9, 3.99, -6.957], [-1.973, 7.752, -6.927], [-1.97, 3.825, -6.941], [-7.861, 7.862, -5.61], [-7.861, 3.931, -5.61], [-3.93, 7.862, -5.61], [-3.93, 3.931, -5.61], [0.0, 0.0, -5.61], [0.0, 3.931, -5.61], [-7.861, 1.965, -4.171], [-7.861, 5.896, -4.171], [-3.93, 1.965, -4.171], [-3.93, 5.896, -4.171], [-11.791, 1.965, -4.171], [-11.791, 5.896, -4.171], [-9.826, 1.965, -2.731], [-9.826, 5.896, -2.731], [-5.896, 1.965, -2.731], [-5.896, 5.896, -2.731], [-1.965, 1.965, -2.731], [-1.965, 5.896, -2.731], [-9.826, 7.862, -1.39], [-9.826, 3.931, -1.39], [-5.896, 7.862, -1.39], [-5.896, 3.931, -1.39], [-1.965, 7.862, -1.39], [-1.965, 3.931, -1.39], [-7.861, 7.862, -0.048], [-7.861, 3.931, -0.048], [-3.93, 7.862, -0.048], [-3.93, 3.931, -0.048], [0.0, 0.0, -0.048], [0.0, 3.931, -0.048], [-7.861, 1.965, 1.39], [-7.861, 5.896, 1.39], [-3.93, 1.965, 1.39], [-3.93, 5.896, 1.39], [-11.791, 1.965, 1.39], [-11.791, 5.896, 1.39], [-9.826, 1.965, 2.83], [-9.826, 5.896, 2.83], [-5.896, 1.965, 2.83], [-5.896, 5.896, 2.83], [-1.965, 1.965, 2.83], [-1.965, 5.896, 2.83], [-9.826, 7.862, 4.172], [-9.826, 3.931, 4.172], [-5.896, 7.862, 4.172], [-5.896, 3.931, 4.172], [-1.965, 7.862, 4.172], [-1.965, 3.931, 4.172], [-7.861, 7.862, 5.513], [-7.861, 3.931, 5.513], [-3.93, 7.862, 5.513], [-3.93, 3.931, 5.513], [0.0, 0.0, 5.513], [0.0, 3.931, 5.513], [-7.882, 1.966, 6.951], [-7.832, 5.898, 6.929], [-3.932, 1.965, 7.02], [-3.932, 5.896, 6.93], [-11.774, 1.964, 6.951], [-11.822, 5.894, 6.929], [-9.827, 5.896, 8.308], [-1.998, 5.861, 8.392], [-5.865, 5.93, 8.393], [-9.828, 1.964, 8.428], [-5.972, 1.95, 8.45], [-1.893, 1.98, 8.45], [-9.866, 3.971, 9.721], [-9.792, 7.82, 9.723], [-1.912, 7.802, 9.727], [-5.956, 3.988, 9.727], [-5.974, 7.837, 9.794], [-1.896, 3.953, 9.795], [-3.991, 0.687, 10.907], [-3.88, 3.24, 10.904], [-11.615, 7.065, 11.002], [-8.051, 4.731, 11.005], [-11.744, 4.384, 11.174], [-7.916, 7.417, 11.181], [-5.802, 4.438, 12.123], [-2.077, 7.341, 12.122], [-9.742, 3.926, 13.188], [-9.934, -0.006, 13.19], [-2.128, 5.132, 13.24], [-5.754, 6.645, 13.242], [-1.923, 1.585, 13.248], [-5.96, 2.331, 13.246], [-11.453, 5.88, 13.533], [-8.222, 5.905, 13.535], [-7.524, 0.552, 13.823], [-0.359, 3.362, 13.827], [-4.229, 0.628, 13.866], [-3.652, 3.286, 13.864], [-9.839, 1.961, 14.754], [-0.05, 0.672, 14.734], [-7.836, 3.245, 14.731], [-3.941, 5.888, 14.862], [-2.013, 7.242, 14.787], [-5.87, 4.533, 14.785], [-10.291, 4.635, 15.518], [-9.393, 7.143, 15.521], [-6.371, 7.204, 15.621], [-1.51, 4.57, 15.62], [-2.439, 1.965, 15.671], [-5.447, 1.947, 15.67], [-0.044, 6.538, 16.391], [-7.847, 5.242, 16.388], [-7.909, 1.278, 16.454], [-11.77, 2.637, 16.459], [-3.926, 7.866, 16.532], [-3.952, 3.905, 16.529], [-6.398, 3.239, 17.361], [-2.445, 5.869, 17.378], [-10.32, 0.637, 17.33], [-9.361, 3.279, 17.329], [-5.439, 5.901, 17.369], [-1.484, 0.678, 17.372], [-5.934, 0.65, 18.187], [-1.946, 3.261, 18.2], [-9.843, 5.891, 18.14], [-3.94, 1.957, 18.265], [-0.009, 4.594, 18.213], [-7.884, 7.187, 18.21], [-7.418, 4.592, 19.004], [-3.458, 7.179, 19.076], [-11.321, 1.956, 19.051], [-8.364, 1.965, 19.041], [-4.412, 4.591, 19.073], [-0.476, 7.18, 19.012], [-5.93, 2.625, 19.924], [-1.954, 5.214, 19.959], [-9.844, -0.008, 19.921], [-5.914, 6.552, 19.936], [-1.953, 1.282, 19.946], [-9.853, 3.934, 19.917], [-4.41, 0.662, 20.801], [-0.475, 3.252, 20.843], [-8.356, 5.88, 20.823], [-7.418, 0.655, 20.795], [-3.47, 3.249, 20.812], [-11.318, 5.901, 20.843], [-3.926, 5.881, 21.628], [-0.007, 0.643, 21.678], [-7.899, 3.281, 21.62], [-1.959, 7.181, 21.686], [-9.856, 1.963, 21.703], [-5.91, 4.585, 21.66], [-5.451, 1.953, 22.467], [-1.479, 4.58, 22.538], [-9.365, 7.222, 22.505], [-6.388, 7.196, 22.49], [-2.412, 1.962, 22.518], [-10.347, 4.548, 22.518]]}}], "notes_on_the_results": {"notes": ["in cell 1 the two interfaces together are rich in the semiconductor's anions, as the search could choose among a face's endings and add atoms; a real contact with fewer to draw on could have another barrier", "the search could add or remove atoms at the chemical potentials given, as if from a reservoir, and the interface energy includes what that gained; had the two crystals been their only source, with pure elements left over or the alloy's proportions shifted, the same cells would give 0.41 J/m², or less if those elements reacted in turn", "along (001) this ordered alloy is a stack of pure planes, and the search tried only three of each face's four endings, so which parent compound's layer meets the contact, and a surplus of up to a plane, may come from that limit or from only a slight preference"]}, "run_times": ["structure search with the learned potential PET-MAD (208 atoms): 1,307 s on 16 vCPUs (AMD EPYC).", "r²SCAN relaxation in our DFT code (208 atoms): 195 s on 60 vCPUs (AMD EPYC).", "r²SCAN single point in our DFT code (208 atoms): 478 s on 60 vCPUs (AMD EPYC)."]}